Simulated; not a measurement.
{"material": "amorphous Nb₅₅Si₄₅ oxide", "nominal_atomic_percent": {"Nb": 16.79, "O": 69.47, "Si": 13.74}, "how_its_cells_were_made": "The learned potential PET-MAD-S 1.6 cooled 6 melts of about 99 atoms (starting temperature 4000 to 4300 K) at 87 to 94 K/ps, with its pressure corrected to DFT's, to 45% of their starting temperature, and then to 300 K in a few ps. VASP, in r²SCAN+rVV10 without spin, then relaxed each glass's atoms and volume at 0 K. Springs kept the hot anions from pairing. So fast a quench leaves more disorder than a real glass has, and the composition may really crystallise or unmix.", "cell": "Number 5 of 6. One cell's values scatter about the glass's.", "atoms_in_the_cell": {"Nb": 18, "O": 71, "Si": 13}, "structure": {"method": "A learned potential's quench, last relaxed in r²SCAN+rVV10 by our DFT code.", "cubic_cell_side_angstrom": 11.241, "positions_angstrom": {"Nb": [[0.89, 1.93, 6.09], [2.22, 9.07, 8.93], [9.48, 10.12, 1.41], [5.89, 0.36, 2.17], [5.39, 0.16, 10.05], [0.76, 3.83, 3.09], [6.97, 7.76, 5.84], [0.17, 5.25, 6.42], [2.02, 0.91, 9.23], [3.23, 4.41, 8.36], [5.89, 8.35, 8.72], [9.09, 2.04, 2.11], [1.89, 8.85, 1.31], [5.39, 3.39, 11.09], [0.97, 1.13, 1.51], [7.9, 4.23, 5.28], [4.72, 7.24, 2.98], [4.55, 2.33, 5.08]], "O": [[5.8, 7.7, 1.43], [5.6, 7.35, 7.18], [3.77, 3.62, 0.77], [11.12, 9.25, 4.87], [10.34, 1.21, 6.31], [6.25, 3.42, 5.1], [7.86, 0.34, 6.82], [1.76, 10.71, 1.92], [10.97, 2.77, 1.73], [10.65, 5.05, 2.8], [10.03, 4.68, 5.46], [5.7, 9.97, 2.7], [6.13, 2.39, 1.11], [8.68, 2.7, 3.69], [0.92, 3.46, 7.08], [4.64, 5.57, 2.18], [3.55, 11.06, 9.21], [9.59, 7.48, 9.4], [3.2, 8.31, 2.61], [2.43, 5.8, 7.03], [8.06, 9.02, 0.7], [5.09, 1.24, 3.62], [6.36, 9.65, 5.79], [10.54, 5.43, 8.08], [5.35, 0.96, 6.28], [1.58, 4.82, 4.87], [6.18, 7.47, 4.18], [8.72, 6.01, 1.2], [2.79, 2.64, 8.81], [0.26, 7.09, 6.06], [8.6, 3.37, 0.85], [7.26, 0.51, 10.17], [4.82, 4.56, 9.12], [11.09, 5.68, 10.62], [0.34, 2.49, 4.36], [7.47, 5.82, 6.14], [8.15, 5.3, 3.64], [10.47, 0.48, 2.31], [3.79, 6.35, 4.59], [9.09, 9.79, 3.24], [2.73, 9.21, 11.05], [4.01, 8.37, 8.9], [1.31, 1.46, 10.92], [9.61, 0.38, 0.02], [11.03, 9.2, 1.15], [1.62, 7.01, 0.7], [9.3, 1.38, 8.72], [1.38, 0.71, 7.51], [7.76, 8.4, 7.78], [2.31, 5.27, 9.82], [8.72, 5.0, 9.97], [2.11, 4.84, 2.26], [5.84, 9.5, 10.61], [8.41, 2.96, 6.69], [10.37, 9.05, 7.4], [9.91, 7.38, 3.18], [6.7, 7.36, 10.15], [3.96, 3.55, 3.63], [2.75, 1.76, 5.45], [6.57, 4.83, 0.08], [2.04, 2.24, 2.43], [5.23, 2.01, 9.75], [1.27, 7.56, 9.42], [4.77, 0.26, 0.57], [9.02, 10.02, 9.36], [1.06, 10.42, 9.48], [3.87, 4.05, 6.28], [8.75, 8.18, 5.33], [1.7, 9.09, 7.05], [7.85, 0.5, 1.98], [5.89, 10.37, 8.2]], "Si": [[9.75, 8.65, 4.17], [3.04, 5.3, 5.55], [8.96, 1.5, 7.11], [3.63, 4.29, 2.26], [9.22, 8.72, 8.46], [9.95, 5.91, 9.5], [0.29, 8.67, 6.35], [9.3, 5.95, 2.73], [1.32, 6.33, 10.52], [8.18, 4.82, 0.24], [6.35, 10.99, 6.7], [6.64, 8.36, 0.24], [8.83, 0.3, 9.84]]}}, "density": {"method": "The volume that VASP's r²SCAN+rVV10 gave after the learned potential's quench.", "known_error": "It was 4% from the measured density (root mean square) in 45 oxide glasses and dense films.", "g_per_cm3": 3.71}, "thermal_conductivity": {"method": "Calculated by the harmonic theory of Allen and Feldman, in r²SCAN+rVV10 without spin, by our plane-wave PAW DFT code. That relaxed the cell's atoms again at its volume, to 0.003 eV/Å, and found its force constants by perturbation theory, at 500 eV and Γ. They were interpolated to 4×4×4 wavevectors, with the long-ranged forces of the Born charges. A mode's diffusivity sums its couplings to the others by the heat flux, and we gave that sum's delta function a Gaussian's standard deviation of 1.2 meV, which is four spacings of the lower half of the modes. The modes have Bose–Einstein statistics, and the structure is frozen at every temperature. Anharmonicity, the long free paths of sound waves, any electrons' heat and a film's interfaces are left out.", "known_error": "It usually reads low, and it failed its check on films. For about 55 bulk oxide glasses at room temperature, it gave a median 0.8 of the measured value, and 0.65 to 1.1 for eight in ten. About a quarter of those were measured as diffusivities, which we multiplied by our own heat capacities. For 19 oxide and nitride films the median was 0.8 too, but that range was 0.5 to 1.6, and it predicted the changes between one laboratory's films no better than assuming none. In–Zn and In–Ga–Zn oxides read 0.45 to 0.75, and no oxide of Hf or Zr could be checked. Other temperatures are nearly unchecked, and the cold values can be much lower still, as Si₃N₄'s was at 100 K.", "at_300_k_w_per_m_k": 0.765, "along_x_y_and_z_at_300_k_w_per_m_k": [0.754, 0.774, 0.767], "by_temperature_w_per_m_k": {"100 K": 0.399, "150 K": 0.539, "200 K": 0.637, "250 K": 0.709, "300 K": 0.765, "400 K": 0.842, "500 K": 0.89, "600 K": 0.921}}, "dielectric_response": {"method": "Perturbation theory in r²SCAN+rVV10 by our DFT code, on a shifted 2×2×2 mesh, with the ions' part from the harmonic modes at Γ. One soft mode can dominate that part in a cell.", "known_error": "These weren't themselves checked against measurements. In 356 oxide cells both constants were a median 2% above those of a method in VASP, whose static constant erred by about 25% against measured oxides. That one was 1.6 to 1.8 times too high for five of nine films with much La or Zr, and only 0.4 to 0.6 of the four highest measured constants, those of Nb₂O₅, SrTa₂O₆, LaLuO₃ and a bismuth borate.", "electronic_dielectric_constant": 3.68, "static_dielectric_constant": 14.1, "mean_born_charges_e": {"Nb": 5.88, "O": -2.21, "Si": 3.95}}, "run_times": ["r²SCAN+rVV10 relaxation, perturbation theory with a field and Allen–Feldman sums in our DFT code (102 atoms): 555 s on 16 vCPUs (AMD EPYC)."]}